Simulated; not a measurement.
{"formula": "CaZrCo4P4", "space_group": "P4/mmm", "property": "optical response and colour of a metal", "method": {"name": "r²SCAN", "program": "dft", "known_error": "In our tests on 21 metals, its reflectance near 633 nm missed the measured one by 4 percentage points in the median, but by 19 to 28 in copper, TiN and AuAl₂, and in an earlier test by 38 in VN."}, "notes": ["The spectrum is that of independent particles, without local fields or spin–orbit coupling. The free electrons' damping isn't calculated, but taken as 0.1 eV. The transitions between bands are smeared by 0.1 eV, and their lifetimes, which would smooth peaks and dips, are left out.", "A reflectance is a flat surface's at normal incidence, and the colour is that of its mirror reflection in daylight. They and ε are means over polarisations. The film is free-standing and has that mean ε, and the sunlight is AM1.5G. The sphere is far smaller than the wavelength, and a value for a range is a mean over photon energy.", "These are the figures of the magnetic order that is given, and can change much with that order. The plasma energy and colour can be far off if the moments are false.", "The lowest plasmon is taken as the first energy at which ε₁ rises through zero with an ε₂ under 2, or under 5 if that zero is sharp. The strongest peak of energy loss can lie far higher. Over 8 eV ε₁ often grazes zero, so the plasmon can be many eV wide, and another zero could have counted. Its energy hasn't been tested against measurement.", "The remaining notes are on the crystal's structure and ground state.", "r²SCAN puts the magnetic metals Cr, Fe and Co too low in energy beside many of their compounds, so one that has been made can seem unstable, most of all where that element is among its competing phases.", "r²SCAN can give a metal moments that are too large, or that the real one lacks, and can choose the wrong order."], "caution": "The crystal's structure or ground state is in some doubt; see the notes after the results.", "values": {"unscreened_plasma_energy_of_free_electrons_eV": 3.63, "least_unscreened_plasma_energy_over_polarisations_eV": 3.41, "polarisation_of_plasmon_and_onset": "none, as they are those of the mean ε", "lowest_plasmon_eV": 20.09, "interband_onset_eV": null, "reflectance_percent": {"450 nm": 45, "550 nm": 44, "633 nm": 48, "650 nm": 49}, "permittivity_at_633_nm": {"ε1": 2.2, "ε2": 17}, "interband_ε2": {"0.5 eV": 38, "0.75 eV": 30, "1 eV": 27, "1.25 eV": 22, "1.5 eV": 20, "2 eV": 16, "3 eV": 12, "5 eV": 9.7}, "colour_CIELAB": {"L*": 73, "a*": 2, "b*": 0, "C*": 2}, "sunlight_absorbed_by_an_opaque_piece_percent": 49, "daylight_through_a_10_nm_film_percent": 30, "width_of_hyperbolic_range_eV": 0.0, "absorption_of_a_small_sphere_in_water_um2_per_um3": {"400 to 700 nm": 16, "700 to 1350 nm": 5.9}, "mean_interband_ε2_from_800_to_2500_nm": 26}, "structure": {"cell": {"a": 3.779, "c": 9.299}, "sites": [["Ca", "1a", 0, 0, 0], ["Zr", "1d", 0.5, 0.5, 0.5], ["Co", "4i", 0, 0.5, 0.2587], ["P", "2g", 0, 0, 0.3774], ["P", "2h", 0.5, 0.5, 0.1326]], "relaxed_in": "r²SCAN", "starting_structure": "a calculated one, made by putting other elements into a structure from the Materials Project or the Crystallography Open Database and relaxing it with the learned potential PET-OMat"}, "ground_state": {"method": "r²SCAN", "program": "dft", "energy_above_hull_meV_per_atom": 26, "magnetic_order": "ferromagnetic", "kind_of_order_is_decided_in_this_method": false}, "notes_on_the_results": {"notes": ["The free electrons' plasma energy is 3.63 eV (3.7 across c and 3.4 along c). The mean ε₁ first rises through zero at 0.87 eV, but with an ε₂ of 30 that is too damped to count as a plasmon. The lowest zero that is sharp, or has little loss, is the plasmon at 20.09 eV.", "The mean ε₂ of the transitions between bands is already over 1 at 0.3 eV, the lowest energy that is looked at, so no onset is given. A clear window, in which it stays under 1 just above the plasmon, is looked for only where the plasmon lies under 5 eV.", "At 633 nm, depending on the polarisation, it reflects 50% across c and 44% along c, a contrast of 6 points.", "The absorption of a small sphere of it in water has no strong, clear peak between 0.5 and 5 eV, but rises to 43 μm² per μm³ by 5 eV. The sphere's plasmon needs ε₁ near −3.5 and a small ε₂.", "From 5.97 eV to 7.41 eV, ε₁ is negative for one polarisation and positive for another, and that is the widest of several such stretches. But to count as hyperbolic it has to be larger in size than ε₂ in both, and no such range is 0.05 eV wide. Within that stretch it comes nearest at 6.35 eV, where ε is 1.2 + 8.5i across c and −1.4 + 9.7i along c.", "The remaining notes are on the crystal's structure and ground state.", "The magnetic order is undecided, since the lowest states are too close to rank with confidence."]}, "run_times": {"this_property": ["r²SCAN single point with independent-particle optics (10 atoms, 648 k-points, 324-point k-mesh for the optics, 130 bands, k·p interpolation between the k-points, spin-polarised): 92 s on 4 vCPUs (AMD EPYC)."]}}